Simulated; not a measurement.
{"formula": "Y6GaSn2", "space_group": "P-62m", "property": "relaxed structure and formation energy", "method": {"name": "r²SCAN", "program": "dft", "known_error": "On alloys and other crystals with few anions or none in our tests, it missed measured formation enthalpies by 0.05 eV per atom and volumes by 1.5% on average. Its competing phases and elements may have used any of our builds. Put on one zero, their energies agreed within 0.13 meV per atom in nine of ten, but about one magnetic run in fifty ended in another state."}, "notes": ["A learned potential took the relaxation's first steps, and DFT finished it. No distortion of lower symmetry was looked for, except any that an order of spins or orbitals brings, so the crystal may be unstable against one.", "The values with spin–orbit coupling rest on a further run, with no atom moved and the spins started along c. All the others leave it out.", "The hull is built from a list of measured and predicted phases of these elements, in the same method. Most of those were relaxed by a learned potential and then loosely by DFT, which in a few left the potential's cell as it was.", "In our tests the cohesive energies of 22 transition metals missed by 0.4 eV per atom on average, and a compound carries its elements' errors in proportion.", "The states at the Fermi level are averaged over about 0.1 eV.", "A label such as Y1 counts that element's sites, in the structure's order.", "The formation energy is relative to hcp Y (ferromagnetic in r²SCAN, unlike the real metal; the moments lower that metal by about 40 meV per Y atom), α-Ga and grey Sn.", "Our list of phases has no other structure of this formula, so none was compared.", "r²SCAN puts grey tin, the reference for Sn, about 0.1 eV per atom too far below white tin, the metal (against the real difference in Mehl et al., arXiv:2010.07168). So a metal's formation energy can be about 0.1 eV too high for each Sn atom, as our fit to measured intermetallics also finds, with a wide scatter. That changes its energy above the hull only where elemental Sn is a competing phase.", "r²SCAN can give a metal moments that are too large, or that the real one lacks, and can choose the wrong order."], "structure": {"cell": {"a": 8.252, "c": 4.329}, "sites": [["Y", "3f", 0.4068, 0, 0], ["Y", "3g", 0.7542, 0, 0.5], ["Ga", "1a", 0, 0, 0], ["Sn", "2d", "1/3", "2/3", 0.5]], "relaxed_in": "r²SCAN", "before_relaxation": {"source": "a calculated one from the Alexandria database", "space_group": "P-62m", "cell": {"a": 8.267, "c": 4.328}, "sites": [["Y", "3f", 0.4063, 0, 0], ["Y", "3g", 0.7531, 0, 0.5], ["Ga", "1a", 0, 0, 0], ["Sn", "2d", "1/3", "2/3", 0.5]]}}, "values": {"formation_energy_eV_per_atom": -0.707, "energy_above_hull_meV_per_atom": 0, "cohesive_energy_eV_per_atom": 4.49, "band_gap_eV": 0.0, "states_at_fermi_level_per_eV_per_atom": 0.41, "unenhanced_sommerfeld_coefficient_mJ_per_K2_per_mol_of_atoms": 0.98, "density_g_per_cm3": 5.47, "volume_Å3_per_atom": 28.37, "magnetic_order": "ferromagnetic", "kind_of_order_is_decided_in_this_method": true, "net_moment_μB_per_formula_unit": 5.06, "formation_energy_with_spin_orbit_eV_per_atom": -0.708, "band_gap_with_spin_orbit_eV": 0.0, "states_at_fermi_level_with_spin_orbit_per_eV_per_atom": 0.41, "dimensions_of_bonding": 3, "is_polar": false, "nearest_neighbours_Å": {"Y–Ga": 2.97, "Y–Sn": 3.17}, "neighbours": {"Y1": "4 Sn at 3.31 Å, 1 Ga at 3.36 Å and 6 Y (2 at 3.59 and 4 at 3.64 Å)", "Y2": "2 Ga at 2.97 Å, 2 Sn at 3.17 Å and 8 Y (2 at 3.51, 2 at 3.59 and 4 at 3.64 Å)", "Ga": "9 Y (6 at 2.97 and 3 at 3.36 Å) [tricapped trigonal prism]", "Sn": "9 Y (3 at 3.17 and 6 at 3.31 Å)"}, "lowest_mixture_of_other_formulas": [{"formula": "Y5Sn3", "space_group": "P6_3/mcm", "share_of_atoms": 0.444, "formation_energy_eV_per_atom": -0.866, "structure_is_from": "the Materials Project"}, {"formula": "Y5Ga2Sn", "space_group": "I4/mcm", "share_of_atoms": 0.444, "formation_energy_eV_per_atom": -0.702, "structure_is_from": "OQMD"}, {"formula": "Y", "share_of_atoms": 0.111}], "energy_above_that_mixture_meV_per_atom": -10}, "run_times": {"relaxation_and_ground_state": ["The learned potential PET-MAD, first guess at the structure, which DFT may not use (9 atoms): 11 s on 4 vCPUs (AMD EPYC).", "r²SCAN single point, 6 runs (9 atoms): from 16 s (54 k-points, spin-polarised) to 74 s (432 k-points, spin-polarised) on 4 vCPUs (AMD EPYC), summing to 3.4 min.", "r²SCAN single point, 10 runs (spin-polarised): from 12 s (9 atoms, 225 k-points, light settings) to 42 s (18 atoms, 162 k-points, light settings) on 16 vCPUs, summing to 3.8 min.", "r²SCAN relaxation, 2 runs (spin-polarised): 15 s (9 atoms, 225 k-points, 5 steps) and 37 s (18 atoms, 84 k-points, 4 steps) on 16 vCPUs (AMD EPYC).", "r²SCAN single point (9 atoms, 225 k-points, spin-polarised, light settings): 2.2 min on 4 vCPUs (AMD EPYC).", "r²SCAN single point with band energies (9 atoms, 432 k-points, bands at 98 k-points, spin-polarised): 26 s on 16 vCPUs (AMD EPYC).", "r²SCAN single point with density of states (9 atoms, 112 k-points, 896-point k-mesh for the density of states, spin-polarised): 14 s on 16 vCPUs (AMD EPYC).", "r²SCAN+SOC single point with density of states (9 atoms, 112 k-points, 896-point k-mesh for the density of states): 34 s on 16 vCPUs (AMD EPYC).", "Together these used 2.0 vCPU-hours."]}}